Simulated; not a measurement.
{"title": "First ligand exchange, on hydroxylated α-Al₂O₃(0001), with 5.1 terminal OH and 5.1 bridging OH per nm²: SiCl₄ binds at O–H and loses Cl as HCl", "sort": "first ligand exchange", "process": "Steps of this sort occur in a precursor's half-cycle of atomic layer deposition. These molecules and this surface are one of many combinations that were calculated for comparison, and need not be a working process.", "equation": "O–H* + SiCl₄ → O–SiCl₃* + HCl", "notation": "A star marks what is bound to the surface.", "surface": "hydroxylated α-Al₂O₃(0001), with 5.1 terminal OH and 5.1 bridging OH per nm²", "molecules": ["SiCl₄, silicon tetrachloride", "HCl, hydrogen chloride"], "series": [{"series": "on several surfaces: SiCl₄ binds at X–H and loses Cl as HCl", "what_changes": "the surface", "here": "hydroxylated α-Al₂O₃(0001), with 5.1 terminal OH and 5.1 bridging OH per nm²"}, {"series": "on hydroxylated α-Al₂O₃(0001), with 5.1 terminal OH and 5.1 bridging OH per nm²: MCl₄ binds at O–H and loses Cl as HCl", "what_changes": "the central atom M", "here": "Si"}, {"series": "on hydroxylated α-Al₂O₃(0001), with 5.1 terminal OH and 5.1 bridging OH per nm²: a precursor of Si binds at O–H and loses Cl as HCl", "what_changes": "the rest of the precursor", "here": "SiCl₄"}], "method": {"slab": "The slab was cut from the bulk crystal, with 4 Al–O₃–Al layers, of which the lowest is held. Water was split on it, at places that were sought with the learned potential PET-MAD and ranked in r²SCAN+rVV10. Its back has the same ending, which is held too. The cell has r²SCAN+rVV10's own lattice constants. For this record DFT relaxed all but the 56 held atoms of the slab's 182 (Al₅₆H₂₈O₉₈), in a periodic cell of 12.58 by 12.58 Å at 120° (1.37 nm²) that is 30 Å high. Any DFT that went into making the slab beforehand, as for its lattice constants, was done in our DFT code, another plane-wave PAW code.", "dft": "Plane-wave PAW DFT in VASP 6.6.1, with a cutoff of 500 eV, the Γ point alone, Gaussian smearing of 0.01 eV and a dipole correction. Each gas is one molecule in a box, at the same cutoff. The PAW datasets are VASP's Al, Cl_h, H_GW, O_GW_new and Si, whose projectors are applied in real space on slabs. Structures were converged on r²SCAN+rVV10's own forces, to 0.03 eV/Å unless a doubt says otherwise, by our optimiser, in which a learned potential only chooses the next point. Each energy is then a single point from a fresh start, with its total moment held at a whole number. Where a closed shell on a slab had orbitals that polarise easily, or a narrow gap, a start with opposed moments was tried too, and a triplet if that won, if the gap was narrow or, in r²SCAN+rVV10, if one atom had filled and empty levels close together. A molecule with a small gap was tried at other total moments. Other methods began from r²SCAN+rVV10's moments, and on a slab kept an open shell's total. The lowest state is given, and that search can miss a lower one. The values in HSE06-D3(BJ), rev-vdW-DF2 and RPBE are such single points on r²SCAN+rVV10's structures, and not those methods' own minima or saddles. RPBE has no dispersion term, so can put a state that dispersion binds, as it does a large adsorbed molecule, far too high. Short launches in RPBE start each run, seed its spins, and print the charges of r²SCAN+rVV10's orbitals, which they then hold still. Their energies and forces, of which VASP can warn, aren't used.", "search": "Paths were searched with the potential PET-MAD (PET-MAD-S 1.6, learned from r²SCAN without spin), with D3(BJ) added. From 16 choices of reacting atoms it relaxed 224 poses with the bonds half made, tried to climb from 34 of them to saddles, and drove the bonds from 20 other starts, and found 12 paths, repeats included. The choices were of these sorts: at an OH bonded to one Al, with that group's own hydrogen; at an OH bonded to three Al, with that group's own hydrogen; at an OH bonded to three Al, with the proton of a neighbour, an OH bonded to one Al; at an OH bonded to one Al, with the proton of a neighbour, an OH bonded to three Al; at an O atom bonded to three Al, with the proton of a neighbour, an OH bonded to three Al. A second learned potential made 154 further searches for saddles and relaxed 200 poses of the adsorbed gas. 6 of the lowest paths were then tried in DFT. The record gives one that runs downhill from the gas if there is one, and otherwise the lowest, preferring those without side reactions. Each saddle has a negative curvature in DFT, and was followed down on both sides. A lower path, or another reaction altogether, may exist. Any barrier between the gas and the path's start wasn't searched for in DFT.", "zero_point_terms": "They are harmonic, from the vibrations of 8 atoms at and around the reacting bonds, with all the others held. Each is for r²SCAN+rVV10's own states, and needn't suit a method whose value is between others. DFT's are from central differences of 0.03 Å, which soften the turning of an X–H, so that a free H₂'s or HF's reads up to about 200i cm⁻¹. "}, "known_errors": ["This sort of step missed our check against measurements. Against 4 measured apparent activation energies, of silanes with silica's OH and of water with Al–CH₃, with zero-point terms added, r²SCAN+rVV10 was off by 0.27 eV on average (31% of their mean size), and too low in 2. On the same structures the error was 0.26 eV (30%) in HSE06-D3(BJ), 0.28 eV (33%) in rev-vdW-DF2, 0.48 eV (56%) in RPBE. Of 5 differences over 0.3 eV between those cases, r²SCAN+rVV10 had the right sign in 3, and was off by 0.45 eV (55%) on average. One reference was measured in supercritical CO₂, and one is our slope through two measured rates. No barrier of a metal precursor, or on a nitride, was checked. As a rough test of energies, one molecule's ligand exchanges in r²SCAN+rVV10 released this share of a whole cycle's measured heat, which includes the film's condensation: 72% for Al₂O₃. These checks, and any counts of repeated searches, are from calculations in our DFT code, another code. On our DFT code's structures for 81 cases, VASP's barriers and energies differed from that code's by a mean 0.016 eV in r²SCAN+rVV10 (1.4% of their mean size), by 0.009 eV or less in HSE06-D3(BJ) and RPBE (under 1%), and by 0.031 eV in rev-vdW-DF2 (3%). In the 38 quickest of 64 cases that were repeated whole, r²SCAN+rVV10's values differed by a median 0.013 eV (1%). But three of those searches ended with another path or site, and had values up to fourfold, or 1.5 eV, apart.", "In 97 random steps of this kind, searched with one potential, a second search with twice the tries found a path more than 0.1 eV lower, or one with no barrier, in 16, where barriers averaged 0.9 eV. Three slower ones hadn't ended, and neither search can find a mechanism that wasn't among its routes.", "In our DFT code, a finer k-mesh moved barriers and reaction energies by under 0.01 eV on average (under 1%), and by 0.17 eV at most.", "Energies are electronic ones, extrapolated to no smearing, with no zero-point, thermal or entropy terms and no spin–orbit coupling. They hold for this slab and coverage, and the slab's size wasn't varied for this case."], "doubts": ["Some of these results are doubtful; see the notes after them."], "reacting_bonds": {"site_and_mechanism": "at an OH bonded to one Al, with that group's own hydrogen", "bonds_to_form": ["H177–Cl184", "Si183–O170"], "bonds_to_break": ["O170–H177", "Si183–Cl184"]}, "outcome": "One saddle was found on the path.", "values": [{"quantity": "barrier", "definition": "The energy of the saddle less that of the path's start.", "eV": {"r²SCAN+rVV10": 0.23, "HSE06-D3(BJ)": 0.24, "rev-vdW-DF2": 0.28, "RPBE": 0.43}, "agreement": "The slab's 3 methods with dispersion span 0.05 eV, or 22% of r²SCAN+rVV10's value.", "zero_point_term_to_add_eV": {"r²SCAN+rVV10": -0.01}}, {"quantity": "saddle's energy from the gas", "definition": "The energy of the saddle less that of the reactants apart. It's negative where the saddle lies below the gas's level.", "eV": {"r²SCAN+rVV10": -0.18, "HSE06-D3(BJ)": -0.24, "rev-vdW-DF2": -0.03, "RPBE": 1.42}, "agreement": "The slab's 3 methods with dispersion agree on the sign, and span 0.21 eV, or 117% of r²SCAN+rVV10's value. RPBE, without dispersion, has the opposite sign to r²SCAN+rVV10.", "zero_point_term_to_add_eV": {"r²SCAN+rVV10": 0.05}}, {"quantity": "reverse barrier", "definition": "The energy of the saddle less that of the path's end.", "eV": {"r²SCAN+rVV10": 0.79, "HSE06-D3(BJ)": 0.77, "rev-vdW-DF2": 0.77, "RPBE": 0.99}, "agreement": "The slab's 3 methods with dispersion span 0.02 eV, or 3% of r²SCAN+rVV10's value.", "zero_point_term_to_add_eV": {"r²SCAN+rVV10": 0.07}}, {"quantity": "largest rise", "definition": "Each method's own largest rise from one state to a later one, between the reactants and the products, among the states that it calculated. In r²SCAN+rVV10 it's from the path's start to the saddle.", "eV": {"r²SCAN+rVV10": 0.23, "HSE06-D3(BJ)": 0.24, "rev-vdW-DF2": 0.28, "RPBE": 1.42}, "agreement": "The slab's 3 methods with dispersion span 0.05 eV, or 22% of r²SCAN+rVV10's value.", "zero_point_term_to_add_eV": {"r²SCAN+rVV10": -0.01}}, {"quantity": "adsorption energy", "definition": "The energy of the path's start less that of the reactants apart. It's negative where the gas binds. In that state O170–Si183 formed already, though none of the step's bonds has parted. Places near the reacting sites were searched, and DFT also began from the lowest pose of a separate search over the whole face.", "eV": {"r²SCAN+rVV10": -0.4, "HSE06-D3(BJ)": -0.48, "rev-vdW-DF2": -0.31, "RPBE": 0.99}, "agreement": "The slab's 3 methods with dispersion agree on the sign, and span 0.17 eV, or 42% of r²SCAN+rVV10's value. RPBE, without dispersion, has the opposite sign to r²SCAN+rVV10.", "zero_point_term_to_add_eV": {"r²SCAN+rVV10": 0.06}}, {"quantity": "reaction energy", "definition": "The energy of the products apart less that of the reactants apart. It's negative where the step releases energy. The surface after was relaxed from this path's end, and may not be in its lowest form.", "eV": {"r²SCAN+rVV10": -0.85, "HSE06-D3(BJ)": -0.94, "rev-vdW-DF2": -0.73, "RPBE": -0.12}, "agreement": "The slab's 3 methods with dispersion agree on the sign, and span 0.21 eV, or 25% of r²SCAN+rVV10's value. RPBE, without dispersion, has the same sign as r²SCAN+rVV10.", "zero_point_term_to_add_eV": {"r²SCAN+rVV10": -0.09}}, {"quantity": "reaction energy before anything leaves", "definition": "The energy of the path's end less that of the reactants apart.", "eV": {"r²SCAN+rVV10": -0.96, "HSE06-D3(BJ)": -1.01, "rev-vdW-DF2": -0.8, "RPBE": 0.43}, "agreement": "The slab's 3 methods with dispersion agree on the sign, and span 0.21 eV, or 22% of r²SCAN+rVV10's value. RPBE, without dispersion, has the opposite sign to r²SCAN+rVV10.", "zero_point_term_to_add_eV": {"r²SCAN+rVV10": -0.03}}, {"quantity": "desorption energy of what leaves", "definition": "The energy of the products apart less that of the path's end. It includes the surface's relaxation afterwards, and no barrier to it was searched for.", "eV": {"r²SCAN+rVV10": 0.11, "HSE06-D3(BJ)": 0.07, "rev-vdW-DF2": 0.07, "RPBE": -0.55}, "agreement": "The slab's 3 methods with dispersion agree on the sign, and span 0.04 eV, or 36% of r²SCAN+rVV10's value. RPBE, without dispersion, has the opposite sign to r²SCAN+rVV10.", "zero_point_term_to_add_eV": {"r²SCAN+rVV10": -0.06}}], "rate_constants": {"about": "log₁₀ of rates in s⁻¹ over one saddle at one site, by harmonic transition-state theory. Each takes its method's energies, and r²SCAN+rVV10's quantum vibrations of the atoms that the zero-point terms cover, with those under 50 cm⁻¹ raised to that. The spread is that of the methods with dispersion. It isn't the whole error, since tunnelling, other paths, anharmonic motion and the other atoms' entropy are left out. None is given where a barrier is too low for the theory, or from a molecule that the method binds by under 3kT. They haven't been checked against measurements, and aren't rates of growth or etching.", "tables": [{"of": "From the gas over the saddle. It's for a free site and an ideal gas at 1 Torr, and holds while adsorbed molecules mostly desorb again. None is given where they would mostly fill the site.", "rates": [{"celsius": 100, "log10_per_second": {"r²SCAN+rVV10": 1.9, "HSE06-D3(BJ)": 2.7, "rev-vdW-DF2": -0.1, "RPBE": -19.7}, "spread_in_decades": 2.8}, {"celsius": 200, "log10_per_second": {"r²SCAN+rVV10": 1.6, "HSE06-D3(BJ)": 2.3, "rev-vdW-DF2": 0.0, "RPBE": -15.4}, "spread_in_decades": 2.3}, {"celsius": 300, "log10_per_second": {"r²SCAN+rVV10": 1.5, "HSE06-D3(BJ)": 2.0, "rev-vdW-DF2": 0.1, "RPBE": -12.6}, "spread_in_decades": 1.9}, {"celsius": 400, "log10_per_second": {"r²SCAN+rVV10": 1.4, "HSE06-D3(BJ)": 1.8, "rev-vdW-DF2": 0.2, "RPBE": -10.6}, "spread_in_decades": 1.6}]}, {"of": "From the path's start over the saddle. The molecule can desorb instead, so this doesn't rank gases by how readily they react.", "rates": [{"celsius": 100, "log10_per_second": {"r²SCAN+rVV10": 9.6, "HSE06-D3(BJ)": 9.3, "rev-vdW-DF2": 8.8, "RPBE": null}, "spread_in_decades": 0.8}, {"celsius": 200, "log10_per_second": {"r²SCAN+rVV10": 10.2, "HSE06-D3(BJ)": 10.0, "rev-vdW-DF2": 9.6, "RPBE": null}, "spread_in_decades": 0.6}, {"celsius": 300, "log10_per_second": {"r²SCAN+rVV10": 10.6, "HSE06-D3(BJ)": 10.5, "rev-vdW-DF2": 10.1, "RPBE": null}, "spread_in_decades": 0.5}, {"celsius": 400, "log10_per_second": {"r²SCAN+rVV10": 10.9, "HSE06-D3(BJ)": 10.8, "rev-vdW-DF2": 10.5, "RPBE": null}, "spread_in_decades": 0.4}]}]}, "notes": ["A separate search over sites and conformers found no product of this equation alone that lies more than 0.05 eV below this path's.", "HSE06-D3(BJ)'s exact exchange is on VASP's coarser grid (PRECFOCK = Fast). "], "states": {"about": "All of these are r²SCAN+rVV10's, unless a key names another method. An atom's number is its place in the cell, and a bonded neighbour is any atom within about 1.3 times the sum of the covalent radii, which at a saddle can be a mere contact. Energies count from the surface before the step, with any arriving gas far away. An imaginary wavenumber is from DFT's curvature along a direction that the optimiser's model gave, so its size is roughly a lower limit. Stiff vibrations are the harmonic ones above 1300 cm⁻¹, of the atoms around the reacting bonds alone. A slab's gap and edges are those of the whole thin slab at its k-points, surface states and underside included, so they aren't the material's own. Where a molecule has no bound empty level, its LUMO is a state of its box. The dipole is the whole cell's, and is positive where its positive end is on top. Bader's charges are from VASP's smooth valence density, in basins that critic2 found, and in tests lay up to 0.23 e from those of our DFT code (about 6% of Si's, and 10% of H's). ", "in_order": [{"state": "the surface before the step", "is": "a minimum", "lengths_Å": {"O170–H177": 0.96}, "stiff_vibrations_per_cm": [3880], "bonded_neighbours_Å": {"O170": "H177 0.96, Al155 1.70", "H177": "O170 0.96"}, "bader_charges_e": {"O170": -1.45, "H177": 0.63}, "gap_eV": {"r²SCAN+rVV10": 5.72, "HSE06-D3(BJ)": 6.73}, "band_edges_from_the_vacuum_eV": {"r²SCAN+rVV10": {"highest_filled": -7.48, "lowest_empty": -1.76}, "HSE06-D3(BJ)": {"highest_filled": -8.36, "lowest_empty": -1.63}}, "dipole_e_Å": -0.02}, {"state": "the arriving gas", "is": "a molecule of SiCl₄", "lengths_Å": {"Si183–Cl184": 2.02}, "bonded_neighbours_Å": {"Si183": "Cl185 2.02, Cl187 2.02, Cl186 2.02, Cl184 2.02", "Cl184": "Si183 2.02"}, "bader_charges_e": {"Si183": 2.91, "Cl184": -0.73}, "homo_lumo_gap_eV": {"r²SCAN+rVV10": 7.12, "HSE06-D3(BJ)": 7.92}}, {"state": "the path's start", "is": "a minimum", "energy_eV": -0.4, "lengths_Å": {"H177–Cl184": 3.54, "Si183–O170": 1.87, "O170–H177": 0.97, "Si183–Cl184": 2.12}, "stiff_vibrations_per_cm": [3646], "bonded_neighbours_Å": {"O170": "H177 0.97, Al155 1.80, Si183 1.87", "H177": "O170 0.97", "Si183": "O170 1.87, Cl186 2.06, Cl185 2.11, Cl187 2.11, Cl184 2.12", "Cl184": "Si183 2.12"}, "bader_charges_e": {"O170": -1.51, "H177": 0.68, "Si183": 2.93, "Cl184": -0.74, "sum over the atoms from the gas": 0.0}, "gap_eV": {"r²SCAN+rVV10": 5.49, "HSE06-D3(BJ)": 6.31}, "dipole_e_Å": -0.44}, {"state": "the saddle", "is": "a saddle", "energy_eV": -0.18, "lengths_Å": {"H177–Cl184": 2.16, "Si183–O170": 1.73, "O170–H177": 0.99, "Si183–Cl184": 2.56}, "angles_deg": {"O170–H177–Cl184": 112, "Si183–Cl184–H177": 55, "H177–O170–Si183": 104, "Cl184–Si183–O170": 75}, "stiff_vibrations_per_cm": [3369], "bonded_neighbours_Å": {"O170": "H177 0.99, Si183 1.73, Al155 1.83", "H177": "O170 0.99", "Si183": "O170 1.73, Cl186 2.01, Cl185 2.04, Cl187 2.11, Cl184 2.56", "Cl184": "Si183 2.56"}, "bader_charges_e": {"O170": -1.54, "H177": 0.69, "Si183": 2.92, "Cl184": -0.72}, "gap_eV": {"r²SCAN+rVV10": 5.27, "HSE06-D3(BJ)": 6.24}, "dipole_e_Å": -0.24}, {"state": "the path's end", "is": "a minimum", "energy_eV": -0.96, "lengths_Å": {"H177–Cl184": 1.32, "Si183–O170": 1.6, "O170–H177": 1.66, "Si183–Cl184": 3.68}, "stiff_vibrations_per_cm": [2391], "bonded_neighbours_Å": {"O170": "Si183 1.60, Al155 1.76", "H177": "Cl184 1.32", "Si183": "O170 1.60, Cl186 2.01, Cl185 2.03, Cl187 2.04", "Cl184": "H177 1.32"}, "bader_charges_e": {"O170": -1.59, "H177": 0.39, "Si183": 3.0, "Cl184": -0.42}, "gap_eV": {"r²SCAN+rVV10": 5.7, "HSE06-D3(BJ)": 6.73}, "dipole_e_Å": -0.01}, {"state": "the surface after the step", "is": "a minimum", "lengths_Å": {"Si183–O170": 1.58}, "bonded_neighbours_Å": {"O170": "Si183 1.58, Al155 1.72", "Si183": "O170 1.58, Cl186 2.02, Cl185 2.04, Cl187 2.06"}, "bader_charges_e": {"O170": -1.61, "Si183": 3.0}, "gap_eV": {"r²SCAN+rVV10": 5.73, "HSE06-D3(BJ)": 6.75}, "band_edges_from_the_vacuum_eV": {"r²SCAN+rVV10": {"highest_filled": -7.66, "lowest_empty": -1.92}, "HSE06-D3(BJ)": {"highest_filled": -8.54, "lowest_empty": -1.78}}, "dipole_e_Å": -0.16}, {"state": "the leaving gas", "is": "a molecule of HCl", "lengths_Å": {"H177–Cl184": 1.28}, "stiff_vibrations_per_cm": [2975], "bonded_neighbours_Å": {"H177": "Cl184 1.28", "Cl184": "H177 1.28"}, "bader_charges_e": {"H177": 0.29, "Cl184": -0.29}, "homo_lumo_gap_eV": {"r²SCAN+rVV10": 7.8, "HSE06-D3(BJ)": 8.31}}]}, "structures": {"about": "Positions in Å of the reacting groups and the atoms that hold them, with the vacuum along +z. The slab is periodic in its plane, so two bonded atoms may be printed a cell apart. The minima and saddles are r²SCAN+rVV10's.", "the path's start": "Al155 9.16 4.15 16.08; O170 9.69 4.02 17.80; H177 10.56 3.61 17.93; Si183 9.08 4.98 19.29; Cl184 7.21 4.68 18.33; Cl185 8.21 6.13 20.83; Cl186 9.97 3.58 20.49; Cl187 10.31 6.57 18.62", "the saddle": "Al155 9.13 4.14 15.97; O170 9.18 3.89 17.78; H177 8.76 3.02 17.98; Si183 8.60 4.93 19.04; Cl184 6.72 3.25 18.65; Cl185 7.13 6.33 19.02; Cl186 9.03 4.14 20.85; Cl187 10.21 6.25 18.68", "the path's end": "Al155 9.13 4.19 16.08; O170 9.07 4.28 17.83; H177 7.70 3.49 18.36; Si183 9.40 5.12 19.15; Cl184 6.53 2.91 18.52; Cl185 7.74 6.11 19.78; Cl186 10.04 3.90 20.62; Cl187 10.81 6.53 18.76"}, "notes_on_the_results": {"doubts": ["Another proposed path, which might be lower, came to nothing in DFT. It reacted in another way first."]}, "run_times": ["search for the step's paths with the learned potential PET-MAD and D3(BJ) (187 atoms): 14,154 s on 16 vCPUs (AMD EPYC).", "first guesses at the step's saddles with the learned potential PET-MAD and D3(BJ) (187 atoms): 872 s on 16 vCPUs (AMD EPYC).", "searches for saddles and their ends with a learned potential, and not DFT, 3 runs (187 atoms): 42 to 600 s each on one shared H100.", "turning groups about their bonds, with no energies: 3 s on 4 vCPUs (AMD EPYC).", "relaxations with a learned potential, and not DFT, 2 runs (185 to 187 atoms): 36 to 38 s each on one shared H100.", "checks of the proposed structures with the learned potential PET-MAD and D3(BJ), 2 runs (187 atoms): 61 to 2,111 s each on 8 vCPUs (AMD EPYC).", "r²SCAN+rVV10 relaxation in VASP, with the learned potential PET-MAD choosing the steps, 11 runs (182 to 187 atoms): 574 to 1,427 s each on 32 vCPUs (AMD EPYC, Intel Xeon).", "r²SCAN+rVV10 single point in VASP, after a rough start in RPBE, 14 runs (182 to 187 atoms): 389 to 619 s each on 32 vCPUs (AMD EPYC, Intel Xeon).", "r²SCAN+rVV10 relaxation of a molecule in VASP, with the learned potential PET-MAD choosing the steps, 2 runs (2 to 5 atoms): 62 to 163 s each on 8 vCPUs (AMD EPYC).", "r²SCAN+rVV10 single point of a molecule in VASP, after a rough start in RPBE, 2 runs (2 to 5 atoms): 91 to 111 s each on 8 vCPUs (AMD EPYC).", "r²SCAN+rVV10 search for saddles and their ends in VASP, with the learned potential PET-MAD choosing the steps, 2 runs (187 atoms): 11,278 to 30,635 s each on 32 vCPUs (AMD EPYC, Intel Xeon).", "search for the lowest product with the learned potential PET-MAD and D3(BJ) (187 atoms): 920 s on 16 vCPUs (AMD EPYC).", "rev-vdW-DF2 single point of a molecule in VASP, after a rough start in RPBE, 2 runs (2 to 5 atoms): 36 to 49 s each on 8 vCPUs (AMD EPYC).", "RPBE single point of a molecule in VASP, after a rough start in RPBE, 2 runs (2 to 5 atoms): 20 to 23 s each on 8 vCPUs (AMD EPYC, Intel Xeon).", "HSE06-D3(BJ) single point of a molecule in VASP, after a rough start in RPBE, 2 runs (2 to 5 atoms): 28 to 42 s each on 8 vCPUs (AMD EPYC).", "rev-vdW-DF2 single point in VASP, after a rough start in RPBE, 5 runs (182 to 187 atoms): 352 to 611 s each on 16 vCPUs (AMD EPYC, Intel Xeon).", "RPBE single point in VASP, after a rough start in RPBE, 5 runs (182 to 187 atoms): 323 to 579 s each on 16 vCPUs (AMD EPYC, Intel Xeon).", "HSE06-D3(BJ) single point in VASP, after a rough start in RPBE, 5 runs (182 to 187 atoms): 885 to 1,341 s each on 32 vCPUs (AMD EPYC, Intel Xeon).", "r²SCAN+rVV10 force constants by finite differences in VASP, 5 runs (182 to 187 atoms): 2,528 to 9,784 s each on 32 vCPUs (AMD EPYC, Intel Xeon).", "r²SCAN+rVV10 force constants by finite differences in VASP, 2 runs (2 to 5 atoms): 243 to 1,068 s each on 8 vCPUs (AMD EPYC, Intel Xeon)."]}